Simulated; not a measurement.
{"material": "amorphous Ge₂₂Sb₂₀S₃₉Se₁₉", "family": "infrared chalcogenide glasses", "design": {"base": "S", "second": "Sb", "second_percent": 20, "third": "Ge", "third_percent": 22, "fourth": "Se", "fourth_percent": 19}, "nominal_atomic_percent": {"Ge": 22.0, "S": 39.0, "Sb": 20.0, "Se": 19.0}, "method": "A learned potential (a NEP) cooled 6 melts of about 100 atoms (starting temperature 1200 K) at 0.7 K/ps, under 0.3 GPa, and another, PET-MAD, annealed them. r²SCAN+rVV10 then relaxed each glass's atoms and volume at 0 K. The melts were cooled under a load, which was chosen to bring six trial glasses near their measured densities. So fast a quench leaves more disorder than a real glass has, and the composition may really crystallise or unmix. VASP then calculated the cells in r²SCAN+rVV10 at one k-point, without spin. A cell counts as relaxed if no force is over 0.15 eV/Å. A learned potential proposes how the ions follow a strain or a field, and directions in which it slides are pinned. That can leave one cell's modulus a fifth too high. The moduli are Voigt's averages, an upper bound. Neighbours are counted within 0.4 Å of the sum of their covalent radii but not across four-membered rings, and their means are over the atoms. The mean bond length averages each kind of bond's median. The formation energy is from the elements' crystals and molecules, whose runs had their own cutoff and k-meshes, with no correction. The electrons' responses are plain r²SCAN's. The spectrum is of independent electrons on a finer mesh, with the empty bands raised by HSE06's shift. Tauc's line is fitted where α is 100,000 to 400,000 per cm. The index is at 1550 nm, from that spectrum alone. The index leaves out the defects' absorption, below the Tauc gap or under 0.25 eV in r²SCAN. A nearly gapless cell's index can be a fifth from the others'.", "check_against_measurements": {"summary": "Against measurements on chalcogenide films and glasses, this method's mean error, and its root-mean-square error in a change, were: density 3% low and 4% (32 cases, and 1 with no value); Young's modulus 14% low and 20% (32 cases); index 7% high and 11% (18 cases); dielectric constant κ 4% high and 24% (8 cases, and 2 with no value); Tauc gap 22% low and 29% (27 cases). Over amorphous materials of all sorts, they were 1% high and 2% for 50 bond lengths, and 1% high and 13% for 53 coordination numbers. Between like materials the Tauc gap did no better than predicting no change. There were too few cases to judge dielectric constant κ. No formation energy or thermal conductivity was compared.", "properties": {"density": {"bar": "met", "least_change_taken_as_resolved": "10%"}, "Young's modulus": {"bar": "missed, with an error in a change of 20%, against a bar of 13% and 44% for predicting no change", "least_change_taken_as_resolved": "22%"}, "refractive index": {"bar": "missed, with an error in a change of 11%, against a bar of 3.5% and 22% for predicting no change", "least_change_taken_as_resolved": "13%"}, "mean bond length": {"bar": "missed, with an error in a change of 2.7% among films, against a bar of 2% and 22% for predicting no change", "least_change_taken_as_resolved": "4%"}, "mean coordination number": {"bar": "missed, with an error in a change of 13% (15% among films), against a bar of 10% and 69% for predicting no change", "least_change_taken_as_resolved": "17%"}}, "failed": {"Tauc gap, between like materials": "an error in a change of 29%, against a bar of 9% and 24% for predicting no change"}}, "remarks": ["Tauc's line is fitted to the cells' mean r²SCAN spectrum of independent electrons, raised by that much, where α is 100,000 to 400,000 cm⁻¹."], "density_g_per_cm3": {"mean": 4.067, "standard_error": 0.028, "cells": 6}, "youngs_modulus_gpa": {"mean": 22.504, "standard_error": 0.286, "cells": 5}, "refractive_index": {"mean": 2.823, "standard_error": 0.008, "cells": 4}, "static_dielectric_constant": {"mean": 15.704, "standard_error": 0.629, "cells": 4}, "tauc_gap_ev": {"mean": 1.543, "standard_error": 0.052, "cells": 4}, "mean_coordination": {"mean": 2.66, "standard_error": 0.012, "cells": 6}, "mean_bond_length_angstrom": {"mean": 2.425, "standard_error": 0.001, "cells": 6}, "formation_energy_ev_per_atom": {"mean": -0.202, "standard_error": 0.002, "cells": 6}, "reuss_lower_bound_on_youngs_modulus_gpa": 20.563, "neighbours": {"Ge": {"Ge": {"number": 0.212, "median_distance_angstrom": 2.505}, "S": {"number": 2.205, "median_distance_angstrom": 2.254}, "Sb": {"number": 0.182, "median_distance_angstrom": 2.691}, "Se": {"number": 1.144, "median_distance_angstrom": 2.392}}, "S": {"Ge": {"number": 1.244, "median_distance_angstrom": 2.254}, "Sb": {"number": 0.868, "median_distance_angstrom": 2.496}}, "Sb": {"Ge": {"number": 0.2, "median_distance_angstrom": 2.691}, "S": {"number": 1.692, "median_distance_angstrom": 2.496}, "Sb": {"number": 0.417, "median_distance_angstrom": 2.945}, "Se": {"number": 0.75, "median_distance_angstrom": 2.646}}, "Se": {"Ge": {"number": 1.325, "median_distance_angstrom": 2.392}, "Sb": {"number": 0.789, "median_distance_angstrom": 2.646}}}, "spectrum": {"note": "Near and below the gap it includes the defect states that so fast a quench leaves.", "photon_energy_ev": [0.5, 1.0, 1.5, 2.0, 2.5, 3.0, 3.5, 4.0, 4.5], "epsilon_2": [0.0, 0.039, 0.543, 2.087, 3.828, 6.193, 7.969, 9.35, 9.579]}, "notes_on_the_results": {"remarks": ["Cell 6 gave no elastic constants. The learned potential, which proposes the ions' moves, kept sliding into other minima.", "HSE06's highest filled and lowest empty levels at Γ, which may be a defect's, lie 1.48, 1.22, 0.85, 1.58 eV apart in the cells. It puts the six levels on each side of the gap 0.44 eV further apart, on average, than r²SCAN does.", "The cells' own indices are 2.846, 2.819, 2.818, 2.810, and those cells' mean density is 4.101 g/cm³."]}, "run_times": ["melt and quench on a learned NEP in LAMMPS, and an anneal on PET-MAD-S 1.6, 6 runs (100 atoms): 959 to 1,001 s each on 4 vCPUs (AMD EPYC).", "r²SCAN+rVV10 relaxation in VASP, 6 runs (100 atoms): 412 to 3,378 s each on 16 vCPUs (AMD EPYC, Intel Xeon).", "r²SCAN response to a field in VASP, 4 runs (100 atoms): 1,427 to 3,302 s each on 16 vCPUs (AMD EPYC).", "r²SCAN+rVV10 force constants in VASP, 4 runs (100 atoms): 411 to 780 s each on 16 vCPUs (AMD EPYC, Intel Xeon).", "r²SCAN+rVV10 elastic constants in VASP, 5 runs (100 atoms): 642 to 1,162 s each on 16 vCPUs (AMD EPYC, Intel Xeon).", "HSE06 levels in VASP, 4 runs (100 atoms): 145 to 196 s each on 16 vCPUs (AMD EPYC, Intel Xeon).", "r²SCAN optical spectrum in VASP, 4 runs (100 atoms): 452 to 703 s each on 16 vCPUs (AMD EPYC, Intel Xeon).", "r²SCAN+rVV10 elastic constants in VASP, with no result: 233 s on 16 vCPUs (AMD EPYC)."]}